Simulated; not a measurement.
{"formula": "Ti4SnC2Sb", "space_group": "P-6m2", "property": "plasma frequency and Fermi velocity", "method": {"name": "r²SCAN", "program": "The DFT code and BoltzTraP2 26.3.1", "known_error": "In our tests on 28 metals, its plasma frequencies missed the measured ones by 13% in the median and were mostly too high, most of all in the magnets Fe and FeSn, at 1.7 and 2.6 times the measured."}, "notes": ["BoltzTraP2 interpolated the bands from 340 irreducible k-points. The sums over the Fermi surface are at 300 K, without spin–orbit coupling. The plasma frequency is Drude's, unscreened. All electrons are taken to have one mean free path λ, which isn't calculated. Correlations that make electrons heavier are left out."], "structure": {"cell": {"a": 3.202, "c": 13.429}, "sites": [["Ti", "2g", 0, 0, 0.336], ["Ti", "2h", "1/3", "2/3", 0.1723], ["Sn", "1a", 0, 0, 0], ["C", "2i", "2/3", "1/3", 0.2537], ["Sb", "1d", "1/3", "2/3", 0.5]], "relaxed_in": "r²SCAN", "starting_structure": "a calculated one from the Open Quantum Materials Database"}, "values": {"plasma_frequency_eV": 4.44, "rms_fermi_velocity_1e5_m_per_s": 4.65, "resistivity_times_mean_free_path_1e-16_ohm_m2": 12.0, "lowest_plasma_frequency_eV": 2.57, "highest_plasma_frequency_eV": 5.12, "resistivity_times_mean_free_path_along_best_axis_1e-16_ohm_m2": 9.06, "resistivity_times_mean_free_path_along_worst_axis_1e-16_ohm_m2": 34.3}, "ground_state": {"method": "r²SCAN", "program": "dft", "energy_above_hull_meV_per_atom": 32, "magnetic_order": "none"}, "notes_on_the_results": {"notes": ["The plasma frequency is 5.12 eV in the ab plane and 2.57 along c, with a root mean square of 4.44. On their own k-mesh, these sums have 0.52 states per eV and atom at the Fermi level.", "The resistivity times λ is 9.06 × 10⁻¹⁶ Ω m² in the ab plane and 34.3 along c, with a harmonic mean of 12.0."]}, "run_times": {"this_property": ["r²SCAN single point with band energies, 2 runs (8 atoms, 432 k-points): 20 s (bands at 81 k-points) and 24 s (bands at 132 k-points) on 4 vCPUs (AMD EPYC).", "r²SCAN single point with band energies, 3 runs (8 atoms, 432 k-points): from 14 s (bands at 340 k-points) to 24 s (bands at 320 k-points) on 16 vCPUs (AMD EPYC), summing to 55 s.", "BoltzTraP2, band interpolation and Boltzmann transport, 3 runs (8 atoms, 8 bands): from 6 s (340 irreducible k-points) to 7 s (132 irreducible k-points) on 4 vCPUs (AMD EPYC), summing to 20 s.", "Together these used 19 vCPU-minutes."]}}